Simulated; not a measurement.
{"formula": "Ca4SbAsO", "space_group": "I4mm", "property": "lattice thermal conductivity", "of": {"temperature_K": 600}, "method": {"name": "the phonons' Boltzmann equation with three-phonon, four-phonon and isotope scattering, and wave-like tunnelling between branches, on forces from r²SCAN", "program": "The DFT code, phono3py 4.13 and FourPhonon 1.3, with our own scripts for the force constants", "known_error": "In our test of r²SCAN near 300 K on 7 crystals with such strongly damped phonons, it was typically a factor of 1.4 from the measured value, and mostly too low."}, "notes": ["Sb and As are ordered here on sites with like surroundings, over which a real sample may mix them at random. The conductivity is the ordered model's. Scattering by disorder is left out, so the disordered alloy's may be several times lower, above all where it mixes unlike masses.", "The conductivity is a mean over directions, for the perfect lattice as it is at 0 K, whether or not that survives to this temperature.", "The force constants were fitted to the forces in 148 randomly displaced supercells, with Born charges found by perturbation theory with r²SCAN.", "The strongest bonds set the cubic forces' share, which says little of a loosely held atom.", "The carriers' medians are weighted by the heat that each mode carries, and that of the free path needn't be the product of the other two. These medians follow whichever modes still carry the heat, so more scattering can raise them.", "Branches are counted from the lowest at each wavevector.", "The phonons' mesh has 2,250 wavevectors, and a listed mode's share of the heat is that of all its equivalent wavevectors together. The modes nearest Γ also stand for the longer waves that the mesh misses, so their shares, and those of the lowest frequencies, depend on the mesh. The four-phonon rates are sampled at random, so the lifetime and share of a mode that is scattered mostly that way can be far off.", "Tunnelling between branches is in the conductivity, and is left out of the shares of the heat and of the medians.", "An element's sites are numbered in the order in which the structure lists them.", "Wavevectors q are in the reciprocal axes of the conventional cell.", "The values leave out spin–orbit coupling.", "The remaining notes are on the crystal's structure and ground state.", "The gap in r²SCAN is typically 20 to 30% too narrow, by our tests.", "With spin–orbit coupling a gap in r²SCAN is usually too narrow, so it needn't be nearer the real one than the gap without."], "caution": "Some of these results are doubtful; see the notes after them.", "structure": {"cell": {"a": 4.594, "c": 16.121}, "sites": [["Ca", "2a", 0, 0, 0], ["Ca", "2a", 0, 0, 0.3458], ["Ca", "4b", 0, 0.5, 0.1581], ["Sb", "2a", 0, 0, 0.8026], ["As", "2a", 0, 0, 0.5286], ["O", "2a", 0, 0, 0.1462]], "relaxed_in": "r²SCAN", "starting_structure": "a calculated one, made by putting other elements into a structure from the Materials Project or the Crystallography Open Database and relaxing it with the learned potential PET-OMat"}, "values": {"conductivity_W_per_m_K": 1.7, "conductivity_by_axis_W_per_m_K": {"a": 1.9, "b": 1.9, "c": 1.4}, "isotopically_pure_conductivity_W_per_m_K": 1.8, "conductivity_in_100_nm_grains_W_per_m_K": 1.4, "conductivity_by_axis_within_one_100_nm_grain_W_per_m_K": {"a": 1.6, "b": 1.6, "c": 1.0}, "frequency_below_which_heat_is_carried_in_100_nm_grains_cm-1": {"50%": 64, "90%": 247}, "percent_of_heat_by_the_lowest_three_branches_in_100_nm_grains": 66, "lattice_thermal_diffusivity_mm2_per_s": 1.0, "isochoric_heat_capacity_MJ_per_m3_K": 1.67, "heat_carriers": {"median_free_path_nm": 15, "median_speed_km_per_s": 2.9, "median_lifetime_ps": 5.0, "percent_of_heat_capacity_that_carries_half_the_heat": 0.99}, "frequency_below_which_heat_is_carried_cm-1": {"50%": 55, "90%": 219}, "percent_of_heat_by_frequency_cm-1": {"0 to 50": 44, "50 to 100": 32, "100 to 150": 6, "150 to 200": 6, "200 to 250": 4, "250 to 300": 2, "300 to 350": 3, "over 350": 3}, "percent_of_heat_by_branch": {"1": 24, "2": 23, "3": 26, "4": 1, "5": 2, "6": 1, "7 to 21": 23}, "modes_that_carry_the_most_heat": [{"branch": 3, "at": "q = (1/15, 0, 1/5)", "equivalent_wavevectors": 8, "frequency_cm-1": 33, "speed_km_per_s": 5.1, "lifetime_ps": 14, "percent_of_heat": 3.4}, {"branch": 1, "at": "q = (1/15, 0, 0)", "equivalent_wavevectors": 4, "frequency_cm-1": 15, "speed_km_per_s": 3.2, "lifetime_ps": 52, "percent_of_heat": 3.0}, {"branch": 3, "at": "q = (1/15, 0, 0)", "equivalent_wavevectors": 4, "frequency_cm-1": 27, "speed_km_per_s": 5.4, "lifetime_ps": 16, "percent_of_heat": 2.6}, {"branch": 3, "at": "q = (0, 0, 1/5)", "equivalent_wavevectors": 2, "frequency_cm-1": 21, "speed_km_per_s": 5.0, "lifetime_ps": 42, "percent_of_heat": 2.4}, {"branch": 1, "at": "q = (1/15, 0, 1/5)", "equivalent_wavevectors": 8, "frequency_cm-1": 20, "speed_km_per_s": 3.1, "lifetime_ps": 23, "percent_of_heat": 2.0}, {"branch": 1, "at": "q = (0, 0, 1/5)", "equivalent_wavevectors": 2, "frequency_cm-1": 13, "speed_km_per_s": 3.0, "lifetime_ps": 77, "percent_of_heat": 1.6}, {"branch": 2, "at": "q = (0, 0, 1/5)", "equivalent_wavevectors": 2, "frequency_cm-1": 13, "speed_km_per_s": 3.0, "lifetime_ps": 77, "percent_of_heat": 1.6}, {"branch": 3, "at": "q = (1/15, 1/15, 1/5)", "equivalent_wavevectors": 8, "frequency_cm-1": 42, "speed_km_per_s": 5.0, "lifetime_ps": 7.6, "percent_of_heat": 1.5}], "heat_capacity_weighted_anharmonic_linewidth_percent_of_frequency": 5.2, "that_linewidth_without_four_phonon_scattering_percent": 2.9, "cubic_forces_at_classical_thermal_displacements_percent_of_harmonic": 23, "four_phonon_percent_of_heat_carrying_phonons_scattering": 15, "tunnelling_percent_of_conductivity": 14}, "ground_state": {"method": "r²SCAN", "program": "dft", "energy_above_hull_meV_per_atom": 1, "magnetic_order": "none"}, "notes_on_the_results": {"notes": ["The conductivity would be 22% higher without four-phonon scattering, and unchanged in the relaxation-time approximation.", "Our own correction for the longest sound waves, which phono3py's mesh samples poorly, gives 9% of the conductivity.", "The grains' walls are taken to scatter every phonon. The conductivity in grains includes 0.24 W/(m K) of tunnelling, which was calculated again with the walls' scattering added to the modes' widths. The values by axis within one grain include tunnelling.", "Tunnelling isn't calculated again for the mean values without four-phonon scattering and with one isotope of each element, but is held at 0.24 W/(m K).", "By the fitted force constants, the lowest optical mode at Γ is 91 cm⁻¹, moving the atoms mostly perpendicular to c, with 47% of its kinetic energy on Sb, 38% on As and 15% on Ca; and the lowest mode of the waves that double the cell, at the zone-boundary point q = (0, 0, 1), is 49 cm⁻¹, moving the atoms mostly perpendicular to c, with 41% of its kinetic energy on Sb, 34% on Ca (24% on Ca3) and 21% on As. A mode can be low because its atoms are heavy, so these shares needn't show which atom is held most loosely.", "At 600 K its phonons are strongly damped. Heat then also shifts their frequencies, which is left out, and can change the value by a third or more.", "A separate calculation of its harmonic spectrum, by frozen waves, found no imaginary mode at its own wavevectors."]}, "run_times": {"this_property": ["Drawing of randomly displaced supercells: 1 s on 4 vCPUs (AMD EPYC).", "r²SCAN single point, 142 runs: from 12 s (21 atoms, 12 k-points) to 35 s (35 atoms, 8 k-points) on 4 vCPUs (AMD EPYC), summing to 50 min.", "r²SCAN single point, 10 runs: from 11 s (21 atoms, 36 k-points) to 25 s (35 atoms, 3×3×3 k-mesh) on 16 vCPUs (AMD EPYC), summing to 2.4 min.", "r²SCAN DFPT permittivity and Born charges with their ground state (7 atoms, 100 k-points, 600-point k-mesh for the density and further k-points of its own for the field's response): 2.2 min on 4 vCPUs (AMD EPYC).", "phono3py and FourPhonon, phonon Boltzmann transport with three-phonon scattering and randomly sampled four-phonon processes, after a fit of force constants to given forces (7 atoms, 2,250 three-phonon q-points): 3.2 min on 16 vCPUs (Intel Xeon).", "Together these used 5.0 vCPU-hours."]}}